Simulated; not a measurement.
{"formula": "TaMnFeGe", "space_group": "F-43m", "property": "orbital make-up of the electronic states", "method": {"name": "r²SCAN, with Löwdin's projections of the states", "program": "our DFT code", "known_error": "In our tests on 61 crystals, our DFT code and VASP agreed within 0.05 eV on a centre and 1 point on a share nine times in ten, but another choice of orbitals often changes a share by 10 to 60% of itself, and typically moves a centre by 0.1 eV, or by 0.3 for an early metal's d and 0.7 for a metal's p."}, "notes": ["Our DFT code projects the states on free atoms' orbitals, made orthogonal by Löwdin's method, and our own script averages over energy, so counts and shares are approximate.", "A shell's centre is the mean energy of the middle 80% of its filled states, over all its element's atoms, and its marks are the means around their 10% and 90% points. Its count includes its share of the bonds, so a formally empty shell has one too.", "Energies are from the valence-band top, and states are counted down to −12 eV, or −17 for Ta 5d, Ge 4s and Ge 4p. A shell may have gaps between its marks, so its centre is a mean and needn't be a level. Weight in a distant band can pull a mark far out, and the centre too.", "The shares of the highest filled and the lowest empty state are means over any states that are degenerate with them. Those within 0.3 eV can differ, since a flatter band nearby can outweigh that state.", "The rest of the states lies in shells that aren't named, such as most elements' outer s, or in no orbital, as between the atoms. Most metals' empty p shells aren't projected on, so their neighbours' counts and shares take in part of that weight.", "These states are calculated without spin–orbit coupling, which would split Ta 5d.", "The remaining notes are on the crystal's structure and ground state.", "r²SCAN puts the magnetic metals Cr, Fe and Co too low in energy beside many of their compounds, so one that has been made can seem unstable, most of all where that element is among its competing phases.", "In an intermetallic compound, boride, carbide or silicide of a transition metal, the gap in r²SCAN can be too wide as well as too narrow."], "structure": {"cell": {"a": 5.872}, "sites": [["Ta", "4a", 0, 0, 0], ["Mn", "4c", 0.25, 0.25, 0.25], ["Fe", "4d", 0.75, 0.75, 0.75], ["Ge", "4b", 0.5, 0.5, 0.5]], "relaxed_in": "r²SCAN", "starting_structure": "a calculated one from the Open Quantum Materials Database"}, "values": {"filled_shells": {"Ta 5d": {"electrons_per_atom": 4.0, "centre_eV": -3.37, "lower_mark_eV": -6.6, "upper_mark_eV": -2.0}, "Mn 3d": {"electrons_per_atom": 6.1, "centre_eV": -1.69, "lower_mark_eV": -4.1, "upper_mark_eV": -0.6}, "Fe 3d": {"electrons_per_atom": 7.1, "centre_eV": -2.07, "lower_mark_eV": -4.1, "upper_mark_eV": -0.7}, "Ge 4s": {"electrons_per_atom": 1.3, "centre_eV": -10.47, "lower_mark_eV": -11.5, "upper_mark_eV": -6.7}, "Ge 4p": {"electrons_per_atom": 3.0, "centre_eV": -4.84, "lower_mark_eV": -6.7, "upper_mark_eV": -2.4}}, "shares_within_0.3_eV_of_the_valence_band_top_percent": {"Mn 3d": 44, "Fe 3d": 41, "Ta 5d": 9, "Ge 4p": 2, "the rest": 4}, "shares_within_0.3_eV_of_the_conduction_band_bottom_percent": {"Fe 3d": 52, "Mn 3d": 30, "Ta 5d": 12, "Ge 4p": 3, "the rest": 2}, "shares_of_the_highest_filled_state_percent": {"Fe 3d": 40, "Mn 3d": 38, "Ta 5d": 16, "Ge 4p": 1, "the rest": 6}, "shares_of_the_lowest_empty_state_percent": {"Ta 5d": 98, "the rest": 2}}, "ground_state": {"method": "r²SCAN", "program": "our DFT code", "energy_above_hull_meV_per_atom": 171, "magnetic_order": "none"}, "run_times": {"this_property": ["Our DFT code, r²SCAN single point with density of states (4 atoms, 9×9×9 k-mesh, 16×16×16 k-mesh for the density of states): 14 s on 4 vCPUs (AMD EPYC)."]}}